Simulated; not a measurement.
{"formula": "K2PaTeO6", "space_group": "P4mm", "property": "optical response and colour of a metal", "method": {"name": "r²SCAN", "program": "dft", "known_error": "In our tests on 21 metals, its reflectance near 633 nm missed the measured one by 4 percentage points in the median, but by 19 to 28 in copper, TiN and AuAl₂, and in an earlier test by 38 in VN."}, "notes": ["The spectrum is that of independent particles, without local fields or spin–orbit coupling. The free electrons' damping isn't calculated, but taken as 0.1 eV. The transitions between bands are smeared by 0.1 eV, and their lifetimes, which would smooth peaks and dips, are left out.", "A reflectance is a flat surface's at normal incidence, and the colour is that of its mirror reflection in daylight. They and ε are means over polarisations. The film is free-standing and has that mean ε, and the sunlight is AM1.5G. The sphere is far smaller than the wavelength, and a value for a range is a mean over photon energy.", "Correlation, which makes the electrons of a narrow f band heavier, is left out, so the real plasma energies are probably lower. r²SCAN misplaces the f levels of Pa, so the transitions from or to them are unreliable.", "The lowest plasmon is taken as the first energy at which ε₁ rises through zero with an ε₂ under 2, or under 5 if that zero is sharp. The strongest peak of energy loss can lie far higher.", "The remaining notes are on the crystal's structure and ground state.", "Few compounds of Pa have been made, so a missing competing phase is likelier than usual."], "caution": "The crystal's structure or ground state is in some doubt; see the notes after the results.", "values": {"unscreened_plasma_energy_of_free_electrons_eV": 1.83, "least_unscreened_plasma_energy_over_polarisations_eV": 1.13, "polarisation_of_plasmon_and_onset": "along c", "lowest_plasmon_eV": 1.31, "interband_onset_eV": 3.6, "width_of_clear_window_above_plasmon_eV": 2.62, "reflectance_percent": {"450 nm": 17, "550 nm": 16, "633 nm": 13, "650 nm": 12}, "permittivity_at_633_nm": {"ε1": 4.5, "ε2": 0.05}, "interband_ε2": {"0.5 eV": 0.0, "0.75 eV": 0.0, "1 eV": 0.0, "1.25 eV": 0.0, "1.5 eV": 0.0, "2 eV": 0.0, "3 eV": 2.0, "5 eV": 2.5}, "colour_CIELAB": {"L*": 46, "a*": -3, "b*": -4, "C*": 5}, "sunlight_absorbed_by_an_opaque_piece_percent": 81, "daylight_through_a_10_nm_film_percent": 90, "width_of_hyperbolic_range_eV": 0.71, "absorption_of_a_small_sphere_in_water_um2_per_um3": {"400 to 700 nm": 2.6, "700 to 1350 nm": 6.5}, "mean_interband_ε2_from_800_to_2500_nm": 0.0}, "structure": {"cell": {"a": 5.954, "c": 4.3}, "sites": [["K", "2c", 0.5, 0, 0], ["Pa", "1a", 0, 0, 0.4941], ["Te", "1b", 0.5, 0.5, 0.5148], ["O", "1a", 0, 0, 0.9944], ["O", "1b", 0.5, 0.5, 0.9623], ["O", "4d", 0.2574, 0.2574, 0.4939]], "relaxed_in": "r²SCAN", "starting_structure": "a calculated one from the Alexandria database"}, "ground_state": {"method": "r²SCAN", "program": "dft", "energy_above_hull_meV_per_atom": 64, "magnetic_order": "none"}, "notes_on_the_results": {"notes": ["The free electrons' plasma energy is 1.83 eV (1.1 across c and 2.7 along c). The plasmon is given for light polarised along c, where the crystal conducts best. With the transitions between bands, the lowest plasmon lies at 1.31 eV, where that polarisation's ε₁ rises through zero and ε₂, with the free electrons' part, is 0.33. By axis, the lowest plasmons are: 0.50 eV across c and 1.31 eV along c.", "Up to 8 eV, the mean ε₂ of the transitions between bands has local peaks of 2.9 at 3.6 eV and 4.3 at 6.8 eV. For light polarised along c, the ε₂ of the transitions between bands first reaches 1 at 3.60 eV. It stays under 1 from the plasmon up to 3.93 eV, which is a clear window of 2.62 eV.", "At 633 nm, by axis, ε is 5.5 + 0.02i across c and 2.6 + 0.10i along c. Depending on the polarisation, it reflects 16% across c and 6% along c, a contrast of 11 points by the unrounded values.", "Between 0.5 and 5 eV, a small sphere of it in water absorbs with its most prominent peak at 0.98 eV, where its cross-section for each volume is 44 μm² per μm³ and ε is −3.5 + 0.79i for the polarisation that absorbs most. The sphere's plasmon needs ε₁ near −3.5 and a small ε₂.", "From 0.55 eV to 1.26 eV the crystal is hyperbolic: ε₁ is negative for one polarisation and positive for another, and in both larger in size than ε₂. The loss matters least at 0.76 eV, where ε is 2.8 + 0.28i across c and −8.5 + 1.7i along c. Its lower end is set by the positive ε₁, and just beyond it ε is 0.75 + 0.78i across c. Its upper end is set by the negative ε₁, and just beyond it ε is −0.31 + 0.36i along c.", "The remaining notes are on the crystal's structure and ground state.", "By the formula's charges, its Te has a partly filled s shell, so in the real crystal those ions may split into two valences and open a gap. In our tests BaBiO₃, SrBiO₃ and BiO₂ were metals with one Bi site, but had gaps in lower forms with two."]}, "run_times": {"this_property": ["r²SCAN single point with independent-particle optics (10 atoms, 350 k-points, 175-point k-mesh for the optics, 101 bands, k·p interpolation between the k-points): 91 s on 4 vCPUs (Intel Xeon)."]}}